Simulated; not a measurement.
{"defect": "N in place of O", "place": "0.8 Å into the amorphous Al₂O₃ from interface 1, amorphous InGaZn₄O₇ under amorphous Al₂O₃", "stack": "amorphous Al₂O₃ on amorphous InGaZn₄O₇", "series": ["N on the O site in a stack of amorphous Al₂O₃ on amorphous InGaZn₄O₇, by its depth at interface 1, amorphous InGaZn₄O₇ under amorphous Al₂O₃"], "model": "The clean cell has 273 atoms and is 11.0 × 11.0 Å in the plane. It repeats 14 Å of amorphous InGaZn₄O₇ and 11 Å of amorphous Al₂O₃, with no vacuum. The periodic stack has 14 Å of amorphous InGaZn₄O₇ and 11 Å of amorphous Al₂O₃, with two abrupt interfaces and no hydrogen. Both glasses were melted and quenched together, with walls to keep their cations from mixing, on the learned potential NEP89, and then annealed on the learned potential PET-MAD, while a restraint kept the layers from polarising along the normal. This one was chosen from 10 that r²SCAN relaxed, by their energies, gaps, built-in fields and odd coordinations. r²SCAN aged it by keeping whichever of 490 local disturbances lowered it, and relaxed its atoms and its period at a fixed area. The disorder of so small a cell leaves a built-in field of about 0.6 V/nm in the amorphous Al₂O₃, in r²SCAN. It is one model of many possible local structures.", "method": "Plane-wave PAW DFT in our DFT code, with waves that fade out about a cutoff of 510 eV and end at 561, the one k-point (¼, ¼, ¼) and 0.01 eV of Gaussian smearing. The meta-GGA r²SCAN and the screened hybrid HSE06 each relaxed all the atoms, at a fixed lattice. The learned potential PET-MAD, which knows no charge, relaxed 52 starts near this site and proposed 12 forms. Rough neutral single points, and then the relaxed states' orbitals, suggested which charges could be stable with the Fermi level between about -0.2 and 4.1 eV on HSE06's scale below. No charge past ±4 was tried, nor past ±2 in a cell that differs from the clean one only by an O atom or an added H. This case is an exception, as its search went on to +5. r²SCAN relaxed the likeliest forms, and some that were built by rule, with the charge +5, +4, +3, +2, +1, 0 or −1. In each charge that it held, it also relaxed any new form among the lowest two that another learned potential found from those forms and 32 or more distortions. That search had two rounds, whose starts and forms are counted together, repeats included. The second had more and other distortions, and handed up to twice as many forms to r²SCAN. There were also starts with the guest bonded to nearby O atoms, as nitrite, sulfite or selenite, and with any H of its own as a proton beside it. In the end, in the model of the images, one Gaussian and its dipole were replaced, unless that gave a lower energy, by three Gaussian charges of either sign, at the defect's centre and 4 Å above and below it, which add up to its own and are fitted to the far atoms' potential. The forms were then ranked again. HSE06 relaxed the lowest of them and further starts, with the charge +5, +4, +3, +2, +1, 0 or −1. Each charge's lowest state was then solved again, in every functional, with a free spin and a search for lower electronic states. A charge counts only if it stays at the defect. Its periodic images are removed by this study's own solution of Komsa and Pasquarello's model, with a Gaussian charge and a fitted dipole between layers of calculated permittivity, lined up at the far atoms. As a check, HSE06 relaxed each state again in a cell of twice the area, without that search. A layer's band edges are calculated apart, in the same functional on a k-mesh, and lined up by the potential at its inner atoms. They are the bulk material's, and lack a thin layer's confinement, though a monolayer's are those of the lone sheet. A crystal's have r²SCAN's shift from spin–orbit coupling, which nothing else has, and a glass's lie in the tails of its bands. No energy has vibrations or temperature.", "known_errors": "Against 10 measured levels of dangling bonds at Si and SiC under SiO₂, HSE06 was 0.58 eV off on average (28% of the gap). That failed our check, as it did no better between like cases than predicting no change. On Si its +1/0 levels were on average 0.31 eV too low (28%), and its 0/−1 levels 0.13 eV too high (12%). On SiC those of a C adatom over a second-layer C, which may not be the measured centre, were 2.01 eV too high (62%). Against 46 measured levels of main-group defects in bulk crystals, placed in the middle of such stacks' channels, HSE06 gave a value for 43, and was 0.13 eV off on average (7% of the gap). That missed our marks, but beat predicting no change between like cases. Against 24 measured levels of transition metals placed likewise, HSE06 was 0.18 eV off on average (13% of the gap). That passed our check. Against 9 measured levels in insulators, which are less surely assigned, HSE06 gave a value for 7, and was 0.54 eV off on average (8% of the insulator's calculated gap), mostly too low. That missed our marks, but beat predicting no change between like cases. Against 36 measured valence offsets at insulators, HSE06 was 0.73 eV off on average (36% of their size), mostly too low. That missed our marks, but beat predicting no change between like cases. HSE06's isotropic hyperfine couplings were a median of 22% from 9 measured ones. That missed our marks, but beat predicting no change between like cases. A 4×4 k-mesh moved r²SCAN's formation energies of seven defects by up to 0.03 eV (about 1%) in a stack on Si that is 12 Å wide, and a Si vacancy's by 0.18 eV (about 5%) in one of 11 Å. The search for forms had one round unless the method says two, and it can miss a lower one, above all in a glass. After one round, a harder search put some charge over 0.1 eV lower in r²SCAN in 18 of 70 random defects, by 0.55 eV on average (19% of those formation energies) and up to 1.3. After two, a third round did so in 8 of 50 others, by 0.47 eV on average (23% of those formation energies) and up to 1.0. A state with fewer than two unpaired electrons had our DFT code's light search for lower electronic states, and its standard one lowered none of 180 such states. In 139 defects, VASP's r²SCAN levels on the same structures differed by 0.02 eV on average (0.8% of the first layer's HSE06 gap).", "notes": ["In HSE06 these atoms have left their sites in the clean stack, by up to 3.9 Å: in charge +5, N274, Al157, Al163, O211, O246, O257 and O269; in charge +4, N274, Al157, Al163, O211, O246 and O257; in charge +3, Al157, Al163, O211, O246 and O257; in charge +2, Al163, O211, O246 and O257. The energies and levels of such a charge include that rearrangement.", "In HSE06's charge +5, +4, +3 and +2 the stack has rebonded well beyond the defect, and an atom over 5 Å away has moved by over 1 Å. Its energy and levels include that rearrangement.", "In HSE06's charge +5, +4, +3 and +2 the atoms that have moved or rebonded reach nearly or right across the cell, so that form may need its own periodic images. ", "The defect may have further levels in its own layer's wider gap, since a charge whose orbital lies in the bands of amorphous InGaZn₄O₇ can't be kept on it here.", "A level within about 1 eV of an edge of amorphous Al₂O₃ may be that of a carrier which the glass traps by itself, beside the defect.", "In HSE06 the valence band of amorphous Al₂O₃ reaches into the gap of amorphous InGaZn₄O₇, to 0.10 eV, so a level or a Fermi level under that lies in that band."], "conventions": "Edges, levels and orbitals count from each functional's own valence edge of amorphous InGaZn₄O₇, where that layer comes nearest to the defect. A formation energy has the Fermi level there, and exchanges atoms with N₂ molecules and O₂ molecules. Atoms keep their numbers in the clean stack. The near atoms' places count from the defect's centre, with z across the layers. Each is at its periodic image nearest that, so a bond may cross the cell's edge. An IAO charge is an atom's charge in our DFT code's intrinsic atomic orbitals. A distortion includes any shift of whole layers against each other, which so small a cell can exaggerate.", "the_site_in_the_clean_stack_in_HSE06": {"atoms": [{"atom": "O94", "bonds_angstrom": ["Al 1.768", "Al 1.778", "Zn 1.976"], "bond_angles_degrees": [110.2, 112.5, 137.2], "iao_charge": -1.0}]}, "band_edges_eV": {"HSE06": {"amorphous InGaZn₄O₇": {"valence": 0.0, "conduction": 2.47}, "amorphous Al₂O₃": {"valence": 0.1, "conduction": 5.54}}, "HISS": {"amorphous InGaZn₄O₇": {"valence": 0.0, "conduction": 3.4}, "amorphous Al₂O₃": {"valence": 0.02, "conduction": 6.52}}, "TASK": {"amorphous InGaZn₄O₇": {"valence": 0.0, "conduction": 2.25}, "amorphous Al₂O₃": {"valence": -0.03, "conduction": 6.08}}, "r²SCAN": {"amorphous InGaZn₄O₇": {"valence": 0.0, "conduction": 1.32}, "amorphous Al₂O₃": {"valence": 0.06, "conduction": 4.43}}}, "lowest held charges as the Fermi level rises through the gap of amorphous InGaZn₄O₇": {"HSE06": ["+5", "+4", "0", "−1"], "HISS": ["+5", "+4", "0", "−1"], "TASK": ["+4", "+3", "0", "−1"], "r²SCAN": ["+4", "0"]}, "charge_transition_levels": [{"charges": "+5/+4", "eV": {"HSE06": 0.76, "HISS": 1.09, "TASK": -0.01, "r²SCAN": -0.14}, "against amorphous InGaZn₄O₇": {"in the gap": ["HSE06", "HISS"], "under the valence edge": ["TASK", "r²SCAN"]}, "in_HSE06": {"both_charges_can_be_the_lowest": true, "mass_weighted_distortion_angstrom_root_u": 8.9, "note": "The two charges differ in their bonds, so the distortion and any relaxation energy include that rebonding, which may have a barrier.", "from the edges of amorphous InGaZn₄O₇, eV": {"over_valence": 0.76, "under_conduction": 1.71}, "from the edges of amorphous Al₂O₃, eV": {"over_valence": 0.66, "under_conduction": 4.78}}}, {"charges": "+4/+3", "eV": {"HSE06": 1.42, "HISS": 1.84, "TASK": 0.05, "r²SCAN": 0.36}, "against amorphous InGaZn₄O₇": {"in the gap": ["HSE06", "HISS", "TASK", "r²SCAN"]}, "in_HSE06": {"both_charges_can_be_the_lowest": false, "mass_weighted_distortion_angstrom_root_u": 7.0, "note": "The two charges differ in their bonds, so the distortion and any relaxation energy include that rebonding, which may have a barrier.", "from the edges of amorphous InGaZn₄O₇, eV": {"over_valence": 1.42, "under_conduction": 1.05}, "from the edges of amorphous Al₂O₃, eV": {"over_valence": 1.32, "under_conduction": 4.12}}}, {"charges": "+4/0", "eV": {"HSE06": 1.07, "HISS": 1.53, "TASK": 0.08, "r²SCAN": 0.1}, "against amorphous InGaZn₄O₇": {"in the gap": ["HSE06", "HISS", "TASK", "r²SCAN"]}, "in_HSE06": {"both_charges_can_be_the_lowest": true, "mass_weighted_distortion_angstrom_root_u": 34.5, "note": "The two charges differ in their bonds, so the distortion and any relaxation energy include that rebonding, which may have a barrier.", "from the edges of amorphous InGaZn₄O₇, eV": {"over_valence": 1.07, "under_conduction": 1.41}, "from the edges of amorphous Al₂O₃, eV": {"over_valence": 0.96, "under_conduction": 4.47}}}, {"charges": "+3/+2", "eV": {"HSE06": 1.41, "HISS": 1.87, "TASK": 1.26, "r²SCAN": 0.72}, "against amorphous InGaZn₄O₇": {"in the gap": ["HSE06", "HISS", "TASK", "r²SCAN"]}, "in_HSE06": {"both_charges_can_be_the_lowest": false, "mass_weighted_distortion_angstrom_root_u": 13.2, "note": "The two charges differ in their bonds, so the distortion and any relaxation energy include that rebonding, which may have a barrier.", "from the edges of amorphous InGaZn₄O₇, eV": {"over_valence": 1.41, "under_conduction": 1.06}, "from the edges of amorphous Al₂O₃, eV": {"over_valence": 1.31, "under_conduction": 4.13}}}, {"charges": "+2/+1", "eV": {"HSE06": 1.04, "HISS": 1.74, "TASK": -0.3, "r²SCAN": -0.06}, "against amorphous InGaZn₄O₇": {"in the gap": ["HSE06", "HISS"], "under the valence edge": ["TASK", "r²SCAN"]}, "in_HSE06": {"both_charges_can_be_the_lowest": false, "mass_weighted_distortion_angstrom_root_u": 26.3, "note": "The two charges differ in their bonds, so the distortion and any relaxation energy include that rebonding, which may have a barrier.", "from the edges of amorphous InGaZn₄O₇, eV": {"over_valence": 1.04, "under_conduction": 1.43}, "from the edges of amorphous Al₂O₃, eV": {"over_valence": 0.94, "under_conduction": 4.5}}}, {"charges": "+1/0", "eV": {"HSE06": 0.39, "HISS": 0.66, "TASK": -0.69, "r²SCAN": -0.64}, "against amorphous InGaZn₄O₇": {"in the gap": ["HSE06", "HISS"], "under the valence edge": ["TASK", "r²SCAN"]}, "in_HSE06": {"both_charges_can_be_the_lowest": false, "mass_weighted_distortion_angstrom_root_u": 5.0, "note": "The two charges differ in their bonds, so the distortion and any relaxation energy include that rebonding, which may have a barrier.", "from the edges of amorphous InGaZn₄O₇, eV": {"over_valence": 0.39, "under_conduction": 2.08}, "from the edges of amorphous Al₂O₃, eV": {"over_valence": 0.29, "under_conduction": 5.15}, "eV in a cell of twice the area": 0.36}}, {"charges": "0/−1", "eV": {"HSE06": 2.25, "HISS": 2.93, "TASK": 1.34, "r²SCAN": 1.42}, "against amorphous InGaZn₄O₇": {"in the gap": ["HSE06", "HISS", "TASK"], "over the conduction edge": ["r²SCAN"]}, "in_HSE06": {"both_charges_can_be_the_lowest": true, "mass_weighted_distortion_angstrom_root_u": 3.0, "from the edges of amorphous InGaZn₄O₇, eV": {"over_valence": 2.25, "under_conduction": 0.22}, "from the edges of amorphous Al₂O₃, eV": {"over_valence": 2.15, "under_conduction": 3.29}, "at the fixed atoms of charge −1": {"vertical_level_eV": 0.95, "relaxation_energy_eV": 1.3}, "eV in a cell of twice the area": 2.19}}], "U = E(q+1) + E(q−1) − 2E(q), in eV, by q": {"+4": {"HSE06": 0.66, "HISS": 0.75, "TASK": 0.05, "r²SCAN": 0.5}, "+3": {"HSE06": -0.01, "HISS": 0.03, "TASK": 1.21, "r²SCAN": 0.36}, "+2": {"HSE06": -0.37, "HISS": -0.13, "TASK": -1.56, "r²SCAN": -0.78}, "+1": {"HSE06": -0.64, "HISS": -1.08, "TASK": -0.39, "r²SCAN": -0.58}, "0": {"HSE06": 1.86, "HISS": 2.27, "TASK": 2.03, "r²SCAN": 2.06}}, "charge_states": [{"charge": "+5", "formation_energy_eV": {"HSE06": -0.16, "HISS": -2.24, "r²SCAN": 4.54}, "in_HSE06": {"net_spin_moment_mu_B": 0, "atoms": [{"atom": "N274", "bonds_angstrom": {"O257": 1.196, "O247": 1.302}, "bond_angles_degrees": [114.0], "iao_charge": 0.32}, {"atom": "Ga3", "bonds_angstrom": {"O259": 1.8, "O102": 1.813, "O88": 1.836, "O140": 1.91}, "bond_angles_degrees": [97.0, 106.2, 109.9, 110.0, 114.1, 118.7], "iao_charge": 0.94, "iao_charge_in_the_clean_stack": 0.97}, {"atom": "O77", "bonds_angstrom": {"Ga4": 1.834, "Ga9": 1.846, "Zn38": 2.013}, "bond_angles_degrees": [106.9, 108.6, 143.6], "iao_charge": -0.89, "iao_charge_in_the_clean_stack": -0.79}, {"atom": "Ga9", "bonds_angstrom": {"O77": 1.846, "O237": 1.864, "O258": 1.88, "O140": 1.982, "O247": 2.285}, "iao_charge": 1.05, "iao_charge_in_the_clean_stack": 1.06}, {"atom": "O104", "bonds_angstrom": {"Al186": 1.819, "Zn38": 1.908, "Al146": 1.947}, "bond_angles_degrees": [98.0, 98.6, 134.8], "iao_charge": -1.07, "iao_charge_in_the_clean_stack": -1.06}, {"atom": "Zn23", "bonds_angstrom": {"O138": 1.939, "O81": 1.944, "O111": 2.019, "O74": 2.098}, "bond_angles_degrees": [84.5, 91.2, 101.2, 106.1, 107.1, 152.3], "iao_charge": 1.5, "iao_charge_in_the_clean_stack": 1.51}, {"atom": "O122", "bonds_angstrom": {"Zn28": 1.952, "Zn61": 2.081, "Zn62": 2.091, "In22": 2.165}, "bond_angles_degrees": [90.0, 90.7, 105.6, 106.7, 112.4, 137.2], "iao_charge": -1.23, "iao_charge_in_the_clean_stack": -1.24}, {"atom": "Zn34", "bonds_angstrom": {"O255": 1.932, "O203": 1.963, "O215": 2.063, "O248": 2.176, "O143": 2.271}, "iao_charge": 1.54, "iao_charge_in_the_clean_stack": 1.54}], "new_bonds_angstrom": {"Ga9–O140": 1.98, "Zn34–O143": 2.27, "Zn38–O77": 2.01, "Zn46–O76": 2.21, "Zn48–O87": 2.11, "Zn48–O258": 2.21, "Zn62–O122": 2.09, "O70–Al164": 2.08, "O87–Al192": 2.03, "O96–Al163": 1.81, "O101–Al186": 1.95, "O104–Al146": 1.95, "O114–Al185": 2.03, "O142–Al166": 1.95, "Al148–O246": 1.92, "Al157–O230": 1.77, "Al161–O218": 1.81, "Al163–O269": 1.78, "Al188–O213": 1.84, "Al194–O246": 2.17, "O247–N274": 1.3, "O257–N274": 1.2}, "broken_bonds_angstrom": {"Ga3–O77": 2.9, "Ga9–O104": 3.33, "Zn23–O122": 2.53, "Zn34–O222": 2.47, "Zn38–O269": 4.24, "Zn41–O140": 2.66, "Zn46–O140": 3.32, "Zn48–O96": 3.35, "Zn56–O121": 2.59, "Zn63–O142": 3.64, "O101–Al144": 2.49, "O101–Al149": 3.08, "Al146–O269": 2.95, "Al147–O218": 2.44, "Al149–O257": 6.07, "Al158–O246": 3.68, "Al161–O257": 4.82, "Al167–O230": 2.76, "Al173–O201": 2.53, "Al180–O213": 2.93}, "largest_move_of_a_host_atom_angstrom": {"within 5 Å": 3.99, "beyond": 1.85}, "localised_orbitals": [{"eV": 1.93, "spin": "both", "filling": 0.0, "share_on_the_near_atoms": 0.93, "largest_shares": {"N274": 0.44, "O257": 0.27, "O247": 0.11}}], "included_correction_for_periodic_images_eV": 2.16, "near_atoms_angstrom": {"O257": [0.16, 1.09, -0.98], "N274": [-0.81, 1.3, -0.31], "Al163": [0.8, -0.93, -1.04], "O269": [-0.79, -1.43, -0.41], "O116": [2.37, -0.04, -0.63], "Zn48": [-2.41, -0.38, -0.88], "O247": [-1.17, 2.55, -0.28], "O234": [-1.23, -1.18, 2.33], "O96": [0.31, -0.86, -2.78], "Al192": [-1.33, -2.4, 1.02], "O245": [1.56, -2.51, -1.09], "O137": [-0.78, 2.2, 2.3], "Al161": [0.12, -0.89, 3.42], "O258": [-2.34, 1.23, -2.4], "O265": [-3.21, 1.25, 1.13], "O203": [2.16, 2.9, -0.52], "Al157": [-2.13, 2.68, 1.39], "Al148": [-3.08, -0.31, 2.07], "Al146": [0.58, -4.0, -0.89], "Ga9": [-2.08, 3.09, -2.3], "Zn61": [3.24, -2.37, -1.97], "O237": [-0.37, 3.75, -2.61], "In22": [1.98, -0.11, -4.15], "O122": [3.82, -0.98, -3.41], "O104": [-0.95, -5.2, -0.74], "O77": [-3.37, 3.99, -1.34], "Al186": [-1.1, -5.21, 1.08], "O255": [1.73, -5.3, -0.56], "Zn34": [3.17, 4.5, -1.02], "O248": [4.6, 3.01, -1.7], "Zn62": [5.43, -0.38, -2.22], "Zn38": [-2.8, -5.08, -1.16], "O140": [-2.96, 3.23, -4.07], "O143": [2.68, 4.43, -3.23], "O81": [-5.16, 0.94, -3.54], "O102": [-2.56, -4.9, -3.11], "Ga4": [-5.08, 3.88, -0.69], "O111": [2.84, 0.6, -5.94], "Zn28": [4.47, -2.43, -4.54], "Zn23": [4.67, 0.71, -5.08], "O74": [4.59, 2.81, -5.07], "O215": [4.93, 5.48, -0.55], "Ga3": [-3.67, 5.01, -4.05], "O259": [-5.36, 4.99, -3.44], "O138": [-5.06, 0.2, -6.45], "O88": [-3.33, -5.28, -5.7]}}, "higher_forms_without_the_electronic_search": {"r²SCAN": [{"eV_higher": 0.4, "net_spin_moment_mu_B": 0, "new_bonds_angstrom": {"Zn34–O143": 2.18, "Zn38–O77": 2.02, "Zn48–O87": 2.13, "Zn48–N274": 2.21, "Zn62–O122": 2.09, "O70–Al164": 2.03, "O87–Al192": 2.05, "O96–Al163": 1.82, "O101–Al186": 1.95, "O104–Al146": 1.97, "O114–Al185": 2.03, "O142–Al166": 1.97, "Al148–O246": 1.92, "Al157–O230": 1.77, "Al157–O244": 2.13, "Al161–O218": 1.83, "Al163–O269": 1.8, "Al188–O213": 1.84, "Al194–O246": 2.14, "O247–N274": 1.34, "O257–N274": 1.2}, "broken_bonds_angstrom": {"Ga3–O77": 2.9, "Ga9–O104": 3.16, "Zn23–O122": 2.51, "Zn24–O247": 2.33, "Zn34–O222": 2.54, "Zn38–O269": 4.06, "Zn46–O140": 2.39, "Zn48–O96": 3.17, "Zn56–O121": 2.66, "O101–Al144": 2.41, "O101–Al149": 3.04, "Al146–O269": 2.79, "Al147–O218": 2.34, "Al149–O257": 5.36, "Al158–O246": 3.66, "Al161–O257": 3.84, "Al167–O230": 2.73, "Al173–O201": 2.6, "Al180–O213": 2.95}}]}}, {"charge": "+4", "formation_energy_eV": {"HSE06": 0.6, "HISS": -1.15, "r²SCAN": 4.4}, "in_HSE06": {"net_spin_moment_mu_B": 1, "atoms": [{"atom": "N274", "bonds_angstrom": {"O257": 1.259, "O247": 1.423, "Zn48": 2.015}, "bond_angles_degrees": [109.6, 119.1, 130.6], "iao_charge": 0.0}, {"atom": "O257", "bonds_angstrom": {"N274": 1.259, "Al163": 1.902}, "bond_angles_degrees": [117.2], "iao_charge": -0.35, "iao_charge_in_the_clean_stack": -0.91}, {"atom": "Ga3", "bonds_angstrom": {"O102": 1.808, "O259": 1.811, "O88": 1.858, "O140": 1.895}, "bond_angles_degrees": [92.3, 95.9, 104.3, 112.8, 123.7, 128.1], "iao_charge": 0.94, "iao_charge_in_the_clean_stack": 0.97}, {"atom": "O77", "bonds_angstrom": {"Ga9": 1.82, "Ga4": 1.837, "Zn38": 2.018}, "bond_angles_degrees": [107.9, 108.3, 141.3], "iao_charge": -0.89, "iao_charge_in_the_clean_stack": -0.79}, {"atom": "Ga9", "bonds_angstrom": {"O258": 1.789, "O77": 1.82, "O237": 1.865, "O247": 1.916}, "bond_angles_degrees": [95.4, 99.1, 105.4, 112.7, 112.9, 125.4], "iao_charge": 1.07, "iao_charge_in_the_clean_stack": 1.06}, {"atom": "O104", "bonds_angstrom": {"Al186": 1.801, "Zn38": 1.894, "Al146": 1.968}, "bond_angles_degrees": [99.9, 101.9, 134.7], "iao_charge": -1.06, "iao_charge_in_the_clean_stack": -1.06}, {"atom": "Zn23", "bonds_angstrom": {"O81": 1.93, "O138": 1.957, "O111": 2.02, "O74": 2.113}, "bond_angles_degrees": [86.2, 90.1, 97.8, 104.7, 106.2, 157.3], "iao_charge": 1.5, "iao_charge_in_the_clean_stack": 1.51}, {"atom": "O122", "bonds_angstrom": {"Zn28": 1.957, "Zn61": 2.067, "Zn62": 2.171, "In22": 2.181}, "bond_angles_degrees": [89.8, 90.3, 103.5, 105.7, 113.3, 138.4], "iao_charge": -1.23, "iao_charge_in_the_clean_stack": -1.24}], "new_bonds_angstrom": {"Zn34–O143": 2.28, "Zn38–O77": 2.02, "Zn48–O87": 2.07, "Zn48–N274": 2.01, "Zn62–O122": 2.17, "O70–Al164": 2.06, "O87–Al192": 2.12, "O96–Al163": 1.83, "O101–Al186": 1.97, "O104–Al146": 1.97, "O114–Al185": 2.07, "O142–Al166": 1.97, "Al148–O246": 1.9, "Al157–O230": 1.78, "Al161–O218": 1.82, "Al163–O269": 1.85, "Al188–O213": 1.83, "Al194–O246": 2.12, "O247–N274": 1.42, "O257–N274": 1.26}, "broken_bonds_angstrom": {"Ga3–O77": 2.9, "Ga9–O104": 3.18, "Zn23–O122": 2.43, "Zn24–O247": 2.43, "Zn34–O222": 2.46, "Zn38–O269": 3.93, "Zn48–O96": 3.17, "Zn63–O142": 3.59, "O101–Al149": 2.98, "Al146–O269": 2.57, "Al147–O218": 2.4, "Al149–O257": 5.5, "Al158–O246": 3.7, "Al161–O257": 4.13, "Al167–O230": 2.81, "Al173–O201": 2.47, "Al180–O213": 2.92}, "largest_move_of_a_host_atom_angstrom": {"within 5 Å": 3.38, "beyond": 1.64}, "hirshfeld_spins": {"N274": 0.53, "O257": 0.32}, "hyperfine_couplings_MHz": [{"atom": "O257", "isotope": "O-17", "isotropic": -33.0, "principal_values": [-151.7, 25.4, 27.4]}, {"atom": "N274", "isotope": "N-14", "isotropic": 43.4, "principal_values": [5.9, 7.3, 117.1]}, {"atom": "Ga9", "isotope": "Ga-69", "isotropic": 57.3, "principal_values": [52.8, 53.4, 65.5]}, {"atom": "O247", "isotope": "O-17", "isotropic": -5.3, "principal_values": [-22.0, 1.6, 4.6]}], "localised_orbitals": [{"eV": -0.44, "spin": "up", "filling": 1.0, "share_on_the_near_atoms": 0.95, "largest_shares": {"N274": 0.46, "O257": 0.33, "O247": 0.07}}, {"eV": 3.26, "spin": "down", "filling": 0.0, "share_on_the_near_atoms": 0.84, "largest_shares": {"N274": 0.41, "O257": 0.25}}], "included_correction_for_periodic_images_eV": 1.41, "near_atoms_angstrom": {"O257": [0.2, 0.77, -0.36], "N274": [-1.04, 0.98, -0.37], "Al163": [0.8, -0.93, -0.97], "O269": [-0.77, -1.78, -0.48], "Zn48": [-2.29, -0.53, -0.82], "O116": [2.47, -0.07, -0.73], "O247": [-1.28, 2.38, -0.26], "O96": [0.24, -0.78, -2.71], "O234": [-1.16, -1.21, 2.31], "Al192": [-1.26, -2.5, 1.08], "O245": [1.6, -2.5, -1.06], "O137": [-0.78, 2.17, 2.41], "Al161": [0.16, -0.9, 3.42], "Al157": [-2.07, 2.61, 1.41], "O203": [2.24, 2.87, -0.49], "O265": [-3.26, 1.27, 1.26], "Al148": [-3.11, -0.34, 2.09], "O258": [-2.4, 1.52, -2.7], "Al146": [0.55, -3.96, -0.87], "Ga9": [-1.97, 3.06, -1.91], "Zn61": [3.24, -2.26, -1.98], "O237": [-0.35, 3.75, -2.51], "In22": [1.94, -0.08, -4.15], "O122": [3.83, -0.92, -3.44], "O104": [-1.01, -5.15, -0.72], "O77": [-3.43, 4.05, -1.46], "Al186": [-1.12, -5.29, 1.07], "Zn38": [-2.83, -5.04, -1.22], "Zn62": [-5.48, -0.31, -2.23], "O81": [-5.1, 0.9, -3.63], "O102": [-2.58, -4.93, -3.16], "Ga4": [-5.11, 3.88, -0.74], "O111": [2.81, 0.62, -5.95], "Zn28": [4.47, -2.4, -4.54], "O140": [-3.48, 3.34, -4.83], "Zn23": [4.62, 0.71, -5.07], "O74": [4.52, 2.82, -5.07], "Ga3": [-3.73, 5.09, -4.15], "O259": [-5.41, 5.07, -3.47], "O138": [-5.11, 0.22, -6.48], "O88": [-3.28, -5.14, -5.78]}}}, {"charge": "+3", "formation_energy_eV": {"HSE06": 2.02, "HISS": 0.68, "r²SCAN": 4.77}, "in_HSE06": {"net_spin_moment_mu_B": 2, "atoms": [{"atom": "N274", "bonds_angstrom": {"O257": 1.239, "Zn48": 1.957}, "bond_angles_degrees": [124.9], "iao_charge": -0.19}, {"atom": "O257", "bonds_angstrom": {"N274": 1.239, "Al163": 1.855}, "bond_angles_degrees": [111.7], "iao_charge": -0.3, "iao_charge_in_the_clean_stack": -0.91}, {"atom": "Ga3", "bonds_angstrom": {"O259": 1.813, "O102": 1.82, "O88": 1.878, "O140": 1.894}, "bond_angles_degrees": [90.6, 93.3, 105.2, 115.5, 118.5, 130.6], "iao_charge": 0.94, "iao_charge_in_the_clean_stack": 0.97}, {"atom": "O77", "bonds_angstrom": {"Ga4": 1.837, "Ga9": 1.872, "Zn38": 2.033}, "bond_angles_degrees": [103.8, 106.6, 137.7], "iao_charge": -0.89, "iao_charge_in_the_clean_stack": -0.79}, {"atom": "Ga9", "bonds_angstrom": {"O247": 1.778, "O258": 1.81, "O77": 1.872, "O237": 1.882}, "bond_angles_degrees": [95.7, 106.9, 107.5, 110.1, 114.7, 121.8], "iao_charge": 1.06, "iao_charge_in_the_clean_stack": 1.06}, {"atom": "O104", "bonds_angstrom": {"Al186": 1.794, "Zn38": 1.87, "Al146": 1.926}, "bond_angles_degrees": [103.5, 104.4, 134.9], "iao_charge": -1.05, "iao_charge_in_the_clean_stack": -1.06}, {"atom": "Zn23", "bonds_angstrom": {"O81": 1.93, "O138": 1.966, "O111": 2.04, "O74": 2.12}, "bond_angles_degrees": [86.5, 89.3, 99.5, 102.5, 108.3, 157.9], "iao_charge": 1.5, "iao_charge_in_the_clean_stack": 1.51}, {"atom": "O122", "bonds_angstrom": {"Zn28": 1.951, "Zn61": 2.066, "In22": 2.174, "Zn62": 2.232}, "bond_angles_degrees": [88.2, 89.2, 103.9, 105.7, 113.5, 138.8], "iao_charge": -1.23, "iao_charge_in_the_clean_stack": -1.24}], "new_bonds_angstrom": {"Zn38–O77": 2.03, "Zn48–O87": 2.04, "Zn48–N274": 1.96, "Zn62–O122": 2.23, "O70–Al164": 2.09, "O96–Al163": 1.82, "O101–Al186": 2.04, "O104–Al146": 1.93, "O114–Al185": 2.1, "O142–Al166": 2.02, "Al148–O246": 1.88, "Al157–O230": 1.84, "Al161–O218": 1.83, "Al163–O269": 1.97, "Al188–O213": 1.85, "Al194–O246": 2.24, "O257–N274": 1.24}, "broken_bonds_angstrom": {"Ga3–O77": 2.63, "Ga9–O104": 3.2, "Zn23–O122": 2.38, "Zn24–O104": 2.65, "Zn38–O269": 3.66, "Zn48–O96": 3.01, "Zn63–O142": 3.58, "O101–Al149": 2.87, "Al147–O218": 2.37, "Al149–O257": 5.0, "Al158–O246": 3.64, "Al161–O257": 3.53, "Al167–O230": 2.7, "Al173–O201": 2.45, "Al180–O213": 2.89}, "largest_move_of_a_host_atom_angstrom": {"within 5 Å": 2.88, "beyond": 1.57}, "hirshfeld_spins": {"N274": 1.14, "O257": 0.5}, "hyperfine_couplings_MHz": [{"atom": "O257", "isotope": "O-17", "isotropic": -36.4, "principal_values": [-68.5, -48.9, 8.1]}, {"atom": "N274", "isotope": "N-14", "isotropic": 42.0, "principal_values": [4.8, 58.2, 62.9]}, {"atom": "Zn48", "isotope": "Zn-67", "isotropic": 54.0, "principal_values": [49.4, 51.7, 60.9]}, {"atom": "Al163", "isotope": "Al-27", "isotropic": 37.3, "principal_values": [33.8, 34.6, 43.6]}], "localised_orbitals": [{"eV": -0.45, "spin": "up", "filling": 1.0, "share_on_the_near_atoms": 0.9, "largest_shares": {"N274": 0.43, "O257": 0.24}}, {"eV": 0.15, "spin": "up", "filling": 1.0, "share_on_the_near_atoms": 0.96, "largest_shares": {"N274": 0.49, "O257": 0.31}}, {"eV": 3.35, "spin": "down", "filling": 0.0, "share_on_the_near_atoms": 0.51, "largest_shares": {"N274": 0.26, "O257": 0.1, "Zn48": 0.05}}, {"eV": 4.34, "spin": "down", "filling": 0.0, "share_on_the_near_atoms": 0.73, "largest_shares": {"N274": 0.41, "O257": 0.18}}], "included_correction_for_periodic_images_eV": 0.81, "near_atoms_angstrom": {"O257": [0.2, 0.33, 0.08], "N274": [-1.01, 0.51, -0.11], "Al163": [0.87, -1.04, -0.97], "O269": [-0.71, -2.14, -0.56], "Zn48": [-2.22, -0.81, -0.9], "O116": [2.51, -0.08, -0.8], "O96": [0.23, -0.79, -2.65], "O234": [-1.1, -1.25, 2.27], "Al192": [-1.19, -2.6, 1.13], "O247": [-1.19, 2.97, -0.26], "O245": [1.69, -2.57, -1.04], "O137": [-0.83, 2.21, 2.45], "Al161": [0.18, -0.9, 3.4], "Al157": [-1.97, 2.64, 1.26], "O203": [2.19, 2.83, -0.51], "O265": [-3.23, 1.35, 1.2], "Al148": [-3.1, -0.27, 2.02], "O258": [-2.41, 1.5, -2.6], "Al146": [0.45, -3.92, -0.85], "Ga9": [-1.95, 3.09, -1.86], "Zn61": [3.28, -2.23, -2.0], "In22": [1.94, -0.06, -4.16], "O237": [-0.43, 3.8, -2.73], "O104": [-1.07, -5.09, -0.65], "O122": [3.83, -0.9, -3.48], "Al186": [-1.17, -5.34, 1.12], "O77": [-3.52, 4.09, -1.64], "Zn62": [-5.43, -0.31, -2.21], "Zn38": [-2.85, -5.04, -1.22], "O81": [-5.09, 0.9, -3.62], "O102": [-2.6, -4.83, -3.17], "Ga4": [-5.14, 3.9, -0.8], "O111": [2.81, 0.63, -5.96], "O140": [-3.47, 3.34, -4.79], "Zn28": [4.45, -2.4, -4.57], "Zn23": [4.64, 0.7, -5.06], "O74": [4.53, 2.82, -5.07], "Ga3": [-3.74, 5.08, -4.07], "O259": [-5.46, 5.11, -3.51], "O138": [-5.15, 0.13, -6.49], "O88": [-3.32, -5.15, -5.74]}}, "higher_forms_without_the_electronic_search": {"r²SCAN": [{"eV_higher": 0.26, "net_spin_moment_mu_B": 0, "new_bonds_angstrom": {"Zn38–O77": 2.04, "Zn48–O87": 2.09, "Zn48–N274": 1.99, "Zn62–O122": 2.16, "O96–Al163": 1.82, "O101–Al186": 2.09, "O104–Al146": 1.95, "O114–Al185": 2.03, "O142–Al166": 1.99, "Al148–O246": 1.84, "Al157–O230": 1.93, "Al157–N274": 2.21, "Al161–O218": 1.83, "Al163–O269": 1.93, "Al188–O213": 1.83, "Al194–O246": 2.12, "O257–N274": 1.24}, "broken_bonds_angstrom": {"Ga3–O77": 2.62, "Ga9–O104": 3.11, "Zn23–O122": 2.46, "Zn38–O269": 3.64, "Zn48–O96": 3.02, "O101–Al149": 2.95, "Al147–O218": 2.39, "Al148–O234": 2.44, "Al149–O257": 4.92, "Al158–O246": 3.76, "Al161–O257": 3.41, "Al167–O230": 2.89, "Al173–O201": 2.52, "Al180–O213": 2.9}}]}}, {"charge": "+2", "formation_energy_eV": {"HSE06": 3.43, "HISS": 2.55, "r²SCAN": 5.49}, "in_HSE06": {"net_spin_moment_mu_B": 1, "atoms": [{"atom": "N274", "bonds_angstrom": {"O257": 1.33, "Al157": 1.877, "Zn48": 1.931}, "bond_angles_degrees": [115.7, 117.8, 123.9], "iao_charge": -0.51}, {"atom": "O257", "bonds_angstrom": {"N274": 1.33, "Al163": 1.755}, "bond_angles_degrees": [102.9], "iao_charge": -0.43, "iao_charge_in_the_clean_stack": -0.91}, {"atom": "Ga3", "bonds_angstrom": {"O259": 1.82, "O102": 1.83, "O88": 1.901, "O140": 1.907}, "bond_angles_degrees": [87.6, 91.4, 106.1, 114.3, 118.6, 131.0], "iao_charge": 0.95, "iao_charge_in_the_clean_stack": 0.97}, {"atom": "O77", "bonds_angstrom": {"Ga4": 1.852, "Ga9": 1.869, "Zn38": 2.107}, "bond_angles_degrees": [99.6, 107.4, 129.9], "iao_charge": -0.87, "iao_charge_in_the_clean_stack": -0.79}, {"atom": "Ga9", "bonds_angstrom": {"O247": 1.781, "O258": 1.812, "O77": 1.869, "O237": 1.889}, "bond_angles_degrees": [97.0, 104.3, 106.1, 110.4, 118.7, 120.9], "iao_charge": 1.06, "iao_charge_in_the_clean_stack": 1.06}, {"atom": "O104", "bonds_angstrom": {"Al186": 1.831, "Zn38": 1.881, "Al146": 1.966, "Zn24": 2.292}, "bond_angles_degrees": [89.1, 91.8, 101.3, 107.9, 126.1, 131.2], "iao_charge": -1.06, "iao_charge_in_the_clean_stack": -1.06}, {"atom": "Zn38", "bonds_angstrom": {"O104": 1.881, "O118": 1.893, "O102": 1.981, "O77": 2.107}, "bond_angles_degrees": [81.6, 87.6, 103.6, 107.1, 114.7, 137.8], "iao_charge": 1.52, "iao_charge_in_the_clean_stack": 1.51}, {"atom": "O269", "bonds_angstrom": {"Al192": 1.803, "Al163": 1.807, "Al146": 2.028, "Zn48": 2.179}, "bond_angles_degrees": [88.9, 90.4, 92.6, 97.3, 122.2, 168.7], "iao_charge": -0.98, "iao_charge_in_the_clean_stack": -1.08}], "new_bonds_angstrom": {"Zn38–O77": 2.11, "Zn48–O87": 2.07, "Zn48–N274": 1.93, "O96–Al163": 1.78, "O101–Al186": 1.98, "O104–Al146": 1.97, "O142–Al166": 2.06, "Al148–O246": 1.85, "Al157–N274": 1.88, "Al161–O218": 1.86, "Al163–O269": 1.81, "Al188–O213": 1.93, "O257–N274": 1.33}, "broken_bonds_angstrom": {"Ga3–O77": 2.41, "Ga9–O104": 3.24, "Zn38–O269": 3.48, "Zn48–O96": 3.0, "Zn63–O142": 3.38, "O101–Al149": 2.81, "O116–Al163": 2.77, "Al149–O257": 4.87, "Al158–O246": 3.28, "Al161–O257": 3.56, "Al180–O213": 2.69}, "largest_move_of_a_host_atom_angstrom": {"within 5 Å": 2.68, "beyond": 1.24}, "hirshfeld_spins": {"N274": 0.58, "O257": 0.27}, "hyperfine_couplings_MHz": [{"atom": "O257", "isotope": "O-17", "isotropic": -28.3, "principal_values": [-127.2, 19.9, 22.4]}, {"atom": "N274", "isotope": "N-14", "isotropic": 31.6, "principal_values": [-5.1, -2.6, 102.4]}, {"atom": "Zn48", "isotope": "Zn-67", "isotropic": -29.8, "principal_values": [-33.2, -30.9, -25.1]}, {"atom": "Al157", "isotope": "Al-27", "isotropic": -22.8, "principal_values": [-23.7, -23.1, -21.6]}], "localised_orbitals": [{"eV": -0.36, "spin": "up", "filling": 1.0, "share_on_the_near_atoms": 0.89, "largest_shares": {"N274": 0.35, "O257": 0.23, "Zn48": 0.08}}, {"eV": -0.06, "spin": "down", "filling": 1.0, "share_on_the_near_atoms": 0.93, "largest_shares": {"N274": 0.37, "O257": 0.24, "Zn48": 0.1}}, {"eV": 0.18, "spin": "up", "filling": 1.0, "share_on_the_near_atoms": 0.95, "largest_shares": {"N274": 0.48, "O257": 0.31}}, {"eV": 3.8, "spin": "down", "filling": 0.0, "share_on_the_near_atoms": 0.71, "largest_shares": {"N274": 0.39, "O257": 0.18}}], "included_correction_for_periodic_images_eV": 0.38, "near_atoms_angstrom": {"O257": [0.47, 0.19, 0.01], "N274": [-0.81, 0.53, -0.08], "Al163": [0.58, -1.19, -1.07], "Zn48": [-2.19, -0.62, -0.79], "O269": [-0.78, -2.28, -0.6], "Al157": [-1.41, 1.95, 0.99], "O234": [-1.08, -1.21, 2.27], "O96": [0.08, -0.83, -2.74], "Al192": [-1.23, -2.57, 1.13], "O116": [2.99, 0.17, -0.89], "O245": [1.69, -2.48, -1.09], "O137": [-0.55, 2.14, 2.42], "O265": [-2.95, 1.18, 1.27], "O247": [-1.36, 3.18, -0.22], "Al161": [0.24, -0.9, 3.38], "O203": [1.93, 2.96, -0.74], "Al148": [-2.96, -0.37, 2.17], "O258": [-2.5, 1.5, -2.6], "Al146": [0.46, -3.87, -0.81], "Zn24": [0.35, 4.07, -0.66], "Ga9": [-2.04, 3.1, -1.86], "O237": [-0.56, 3.83, -2.76], "O104": [-1.04, -5.11, -0.56], "Al186": [-1.07, -5.27, 1.26], "O77": [-3.62, 4.1, -1.76], "O118": [-4.23, -3.79, -1.24], "Zn38": [-2.82, -5.05, -1.17], "O102": [-2.63, -4.83, -3.13], "Ga4": [-5.15, 3.81, -0.76], "O140": [-3.55, 3.34, -4.77], "Ga3": [-3.81, 5.05, -3.97], "O259": [5.43, 5.13, -3.51], "O88": [-3.41, -5.18, -5.66]}}}, {"charge": "+1", "formation_energy_eV": {"HSE06": 4.47, "HISS": 4.29, "r²SCAN": 5.43}, "in_HSE06": {"net_spin_moment_mu_B": 0, "atoms": [{"atom": "N274", "bonds_angstrom": {"O234": 1.571, "Al157": 1.944, "Al163": 1.974, "Zn48": 2.064}, "bond_angles_degrees": [99.4, 104.7, 106.5, 107.2, 108.9, 128.8], "iao_charge": -0.73}], "new_bonds_angstrom": {"Zn48–N274": 2.06, "O87–Al192": 2.1, "Al157–N274": 1.94, "Al163–N274": 1.97, "O234–N274": 1.57}, "largest_move_of_a_host_atom_angstrom": {"within 5 Å": 0.61, "beyond": 0.21}, "localised_orbitals": [{"eV": 4.19, "spin": "both", "filling": 0.0, "share_on_the_near_atoms": 0.64, "largest_shares": {"N274": 0.26, "O234": 0.18}}], "included_correction_for_periodic_images_eV": 0.14, "near_atoms_angstrom": {"N274": [-0.19, -0.32, 0.4], "Al157": [-0.95, 1.44, 0.74], "Al163": [1.69, -0.82, 0.1], "Zn48": [-1.28, -1.06, -1.19], "O234": [-0.65, -1.05, 1.72], "O247": [-0.88, 2.45, -0.61], "O96": [-0.05, -0.78, -2.76], "O265": [-2.62, 0.88, 1.03], "O245": [1.8, -2.12, -1.04], "O257": [2.16, -1.23, 1.73], "O137": [-0.43, 2.01, 2.23], "O116": [2.97, 0.34, -0.52], "Al161": [0.89, -0.87, 2.91], "Al192": [-1.15, -2.89, 0.96], "Al148": [-2.53, -0.56, 2.0], "O269": [-1.05, -3.05, -0.82], "O203": [2.01, 3.03, -0.53]}}, "change of HSE06's formation energy in a cell of twice the area, eV": 0.04, "higher_forms_without_the_electronic_search": {"r²SCAN": [{"eV_higher": 0.17, "net_spin_moment_mu_B": 0, "new_bonds_angstrom": {"Zn48–N274": 1.93, "Al157–N274": 1.86, "Al163–N274": 1.87}}, {"eV_higher": 0.24, "net_spin_moment_mu_B": 0, "new_bonds_angstrom": {"Zn38–O77": 2.11, "Zn48–O87": 2.06, "Zn48–N274": 2.18, "O96–Al163": 1.87, "O101–Al186": 1.99, "O104–Al146": 2.08, "Al148–O246": 1.96, "Al157–N274": 1.84, "Al163–O269": 1.94, "Al163–N274": 1.82, "Al176–O236": 2.28, "O257–N274": 1.59}, "broken_bonds_angstrom": {"Ga3–O77": 2.48, "Ga9–O104": 3.07, "Zn38–O269": 3.29, "Zn48–O96": 3.05, "O101–Al149": 2.66, "O116–Al163": 2.69, "Al149–O257": 3.66, "Al158–O246": 2.79}}]}}, {"charge": "0", "formation_energy_eV": {"HSE06": 4.87, "HISS": 4.95, "r²SCAN": 4.79}, "in_HSE06": {"net_spin_moment_mu_B": 1, "atoms": [{"atom": "N274", "bonds_angstrom": {"Al163": 1.867, "Al157": 1.87, "Zn48": 1.961}, "bond_angles_degrees": [110.2, 112.3, 137.4], "iao_charge": -0.88}], "new_bonds_angstrom": {"Zn48–N274": 1.96, "Al157–N274": 1.87, "Al163–N274": 1.87}, "largest_move_of_a_host_atom_angstrom": {"within 5 Å": 0.15, "beyond": 0.04}, "hirshfeld_spins": {"N274": 0.76}, "hyperfine_couplings_MHz": [{"atom": "N274", "isotope": "N-14", "isotropic": 26.0, "principal_values": [-14.6, -13.1, 105.6]}, {"atom": "O234", "isotope": "O-17", "isotropic": -21.2, "principal_values": [-39.5, -12.1, -12.1]}, {"atom": "Zn48", "isotope": "Zn-67", "isotropic": -35.1, "principal_values": [-38.4, -34.6, -32.4]}, {"atom": "Al163", "isotope": "Al-27", "isotropic": -35.1, "principal_values": [-36.9, -35.1, -33.3]}], "localised_orbitals": [{"eV": 2.99, "spin": "down", "filling": 0.0, "share_on_the_near_atoms": 0.85, "largest_shares": {"N274": 0.62}}], "included_correction_for_periodic_images_eV": 0.0, "near_atoms_angstrom": {"N274": [0.0, 0.0, 0.0], "Al163": [1.72, -0.73, 0.05], "Al157": [-0.9, 1.46, 0.74], "Zn48": [-1.2, -1.0, -1.18], "O234": [-0.85, -1.36, 2.12], "O247": [-0.98, 2.64, -0.48], "O265": [-2.54, 0.86, 1.1], "O257": [2.02, -1.22, 1.71], "O96": [0.02, -0.78, -2.85], "O245": [1.86, -2.1, -1.03], "O137": [-0.4, 2.02, 2.25], "O116": [3.05, 0.37, -0.57], "Al161": [0.74, -0.95, 2.92], "O269": [-0.98, -2.96, -0.7], "Al192": [-1.02, -2.87, 1.12], "Al148": [-2.48, -0.62, 2.06], "O203": [1.99, 3.05, -0.6]}}, "change of HSE06's formation energy in a cell of twice the area, eV": 0.0, "higher_forms_without_the_electronic_search": {"r²SCAN": [{"eV_higher": 0.52, "net_spin_moment_mu_B": 1, "new_bonds_angstrom": {"Zn48–N274": 1.95, "Al157–N274": 1.87, "Al163–N274": 1.89, "Al181–O246": 2.12, "Al188–O247": 1.96}, "broken_bonds_angstrom": {"Zn24–O247": 3.16}}]}}, {"charge": "−1", "formation_energy_eV": {"HSE06": 7.12, "HISS": 7.88, "r²SCAN": 6.21}, "in_HSE06": {"net_spin_moment_mu_B": 0, "atoms": [{"atom": "N274", "bonds_angstrom": {"Al163": 1.781, "Al157": 1.796, "Zn48": 1.905}, "bond_angles_degrees": [107.3, 111.1, 138.2], "iao_charge": -1.29}], "new_bonds_angstrom": {"Zn48–N274": 1.91, "Al157–N274": 1.8, "Al163–N274": 1.78}, "largest_move_of_a_host_atom_angstrom": {"within 5 Å": 0.23, "beyond": 0.13}, "localised_orbitals": [{"eV": 0.55, "spin": "both", "filling": 1.0, "share_on_the_near_atoms": 0.86, "largest_shares": {"N274": 0.31, "O137": 0.28, "Zn48": 0.1}}, {"eV": 1.5, "spin": "both", "filling": 1.0, "share_on_the_near_atoms": 0.96, "largest_shares": {"N274": 0.66}}], "included_correction_for_periodic_images_eV": 0.12, "near_atoms_angstrom": {"N274": [0.0, -0.1, 0.17], "Al157": [-0.83, 1.39, 0.74], "Al163": [1.66, -0.73, 0.06], "Zn48": [-1.14, -0.93, -1.11], "O247": [-1.0, 2.64, -0.43], "O265": [-2.53, 0.85, 1.13], "O234": [-0.94, -1.54, 2.34], "O96": [0.04, -0.79, -2.87], "O257": [2.11, -1.26, 1.71], "O245": [1.86, -2.11, -1.04], "Al161": [0.71, -0.96, 2.81], "O137": [-0.44, 2.06, 2.25], "O116": [3.06, 0.35, -0.58], "Al192": [-1.05, -2.84, 1.1], "O269": [-0.99, -2.99, -0.74], "Al148": [-2.44, -0.64, 2.07], "O203": [2.01, 3.05, -0.59]}}, "change of HSE06's formation energy in a cell of twice the area, eV": -0.06}], "to_add_to_HSE06's_formation_energies_eV": {"with O from amorphous Al₂O₃ that is in equilibrium with the element Al": -5.0}, "agreement_of_the_functionals": {"formation_energies_of_one_sign": "5 of 7"}, "run_times": ["r²SCAN relaxation in our DFT code, 14 runs (273 atoms): 41 to 642 s each on 16 vCPUs (AMD EPYC, Intel Xeon).", "search of the defect's forms with the learned potential PET-MAD, 2 runs (273 atoms): 209 to 259 s each on 16 vCPUs (Intel Xeon).", "r²SCAN single point with a search for lower states in our DFT code, 4 runs (273 atoms): 156 to 250 s each on 16 vCPUs (AMD EPYC, Intel Xeon).", "r²SCAN rough single points on the proposed forms in our DFT code, 2 runs (273 atoms): 63 to 143 s each on 16 vCPUs (AMD EPYC).", "relaxations with a learned potential, and not DFT, 6 runs (273 atoms): 8 to 16 s each on one shared H100.", "HSE06 relaxation in our DFT code (273 atoms): 400 s on 16 vCPUs (AMD EPYC).", "HSE06 single point with a search for lower states in our DFT code, 2 runs (273 atoms): 607 to 1,273 s each on 32 vCPUs (AMD EPYC).", "HSE06 relaxation in our DFT code, 5 runs (273 to 546 atoms): 16 to 35 s each on one H200.", "HSE06 single point with a search for lower states in our DFT code, 3 runs (273 atoms): 35 to 40 s each on one H200.", "r²SCAN relaxation in our DFT code, 15 runs (273 atoms): 9 to 92 s each on one H100.", "r²SCAN single point with a search for lower states in our DFT code, 5 runs (273 atoms): 14 to 34 s each on one H100.", "HSE06 relaxation in our DFT code, 11 runs (273 to 546 atoms): 27 to 313 s each on one H100.", "HSE06 single point with a search for lower states in our DFT code, 8 runs (273 atoms): 44 to 206 s each on one H100.", "HISS single point with a search for lower states in our DFT code, 4 runs (273 atoms): 54 to 147 s each on one H100.", "HISS single point with a search for lower states in our DFT code, 4 runs (273 atoms): 625 to 1,888 s each on 32 vCPUs (AMD EPYC, Intel Xeon).", "TASK single point with a search for lower states in our DFT code, 4 runs (273 atoms): 14 to 28 s each on one H100.", "TASK single point with a search for lower states in our DFT code, 4 runs (273 atoms): 135 to 271 s each on 16 vCPUs (AMD EPYC, Intel Xeon)."]}